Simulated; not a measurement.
{"formula": "KCu2HfBr8", "space_group": "P-1", "property": "magnetic ground state among collinear orders", "method": {"name": "r²SCAN+U+rVV10 (U = 3 eV on Cu)", "program": "dft", "known_error": "It can choose the wrong order, or give one to a crystal that really has none, and on three antiferromagnets of divalent Cu in our tests, r²SCAN with a U made the strongest coupling 1.3 to 1.9 times the measured one. Its competing phases and elements may have used any of our builds. Put on one zero, their energies agreed within 0.13 meV per atom in nine of ten, but about one magnetic run in fifty ended in another state."}, "notes": ["The moments are spins alone, and a site's is that within a sphere whose radius is about 0.4 of its atom's shortest bond.", "A label such as Br4 counts that element's sites, in the structure's order.", "The values with spin–orbit coupling rest on a further run, with no atom moved and the spins started along c. All the others leave it out."], "caution": "Some of these results are doubtful; see the notes after them.", "values": {"magnetic_order": "antiferromagnetic", "kind_of_order_is_decided_in_this_method": true, "net_moment_μB_per_formula_unit": 0.0, "site_moments_μB": {"Cu": [0.26, -0.26], "Br4": [0.09, -0.09]}, "with_spin_orbit": {"sizes_of_spin_moments_μB": {"Cu": 0.26}}, "without_it_on_the_same_k_points": {"sizes_of_spin_moments_μB": {"Cu": 0.26}}, "list_of_orders": [{"order": "the ground state's order (spins opposed in none of the Cu–Cu pairs at 3.18 Å, none at 5.69 Å, none at 6.43 Å and all at 6.71 Å)", "energy_meV_per_magnetic_atom": -9.0}, {"order": "spins opposed in none of the Cu–Cu pairs at 3.18 Å, all at 5.69 Å, all at 6.43 Å and all at 6.71 Å", "energy_meV_per_magnetic_atom": -8.9}, {"order": "spins opposed in none of the Cu–Cu pairs at 3.18 Å, all at 5.69 Å, all at 6.43 Å and none at 6.71 Å", "energy_meV_per_magnetic_atom": -0.3}, {"order": "parallel spins", "energy_meV_per_magnetic_atom": 0}, {"order": "spins opposed in all of the Cu–Cu pairs at 3.18 Å, none at 5.69 Å, none at 6.43 Å and none at 6.71 Å", "energy_meV_per_magnetic_atom": 34}]}, "structure": {"cell": {"a": 6.465, "b": 6.82, "c": 8.835, "alpha": 69.79, "beta": 80.19, "gamma": 81.05}, "sites": [["K", "1a", 0, 0, 0], ["Cu", "2i", 0.5244, 0.4776, 0.1817], ["Hf", "1g", 0, 0.5, 0.5], ["Br", "2i", 0.0902, 0.5058, 0.7806], ["Br", "2i", 0.1442, 0.8554, 0.3545], ["Br", "2i", 0.3725, 0.2964, 0.4524], ["Br", "2i", 0.489, 0.7782, 0.9501]], "relaxed_in": "r²SCAN+U+rVV10 (U = 3 eV on Cu)", "starting_structure": "a calculated one from the Alexandria database"}, "ground_state": {"method": "r²SCAN+U+rVV10", "program": "dft", "energy_above_hull_meV_per_atom": 50}, "notes_on_the_results": {"notes": ["By their coarse meshes of k-points, the list's energies can be several meV off.", "Spins are parallel out to 6.46 Å, and opposed in all of the Cu–Cu pairs at 6.71 Å and in all at 6.82 Å. The spins form alternating (010) layers, 6.4 Å apart.", "This is the lowest state found from 11 collinear starts. The list's distances and energies, per Cu, are from rougher runs with fewer k-points, on the structure relaxed from parallel spins. With the full k-points, and relaxed only where that promised a gain, this state lies 9.0 meV per Cu below parallel spins. Relaxing this order promised next to no gain, so its structure is the one to which the parallel start relaxed. The list leaves out further states, from +12.6 up. In the list, the state at 0 is a metal.", "The electrons with a U may settle in several states, and this is the lowest that a search found in this cell.", "Where a spin is spread over several atoms, as here, the gap in r²SCAN+U+rVV10 was mostly from a tenth to nearly all of HSE06's in our tests."]}}